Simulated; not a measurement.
{"formula": "AgPtF4", "space_group": "I4/mcm", "property": "electric field gradients and quadrupole couplings", "method": {"name": "r²SCAN", "program": "dft", "known_error": "In our tests on 74 crystals, none a known magnet or with a U, 83 quadrupole couplings lay typically 10% from the measured ones, but small ones can be far off, and in four salts with nearly degenerate d orbitals Fe's Mössbauer splittings were mostly 1.6 to 3 times too large."}, "notes": ["The gradients are for atoms at rest. Vzz is the tensor's principal value of largest size.", "Spin–orbit coupling is left out, which can move the gradients at and beside Pt. In our tests it moved some heavy elements' by next to nothing, and Bi's in Bi₂Se₃ by over half.", "The gradients are those of the magnetic state, whose order, uneven filling of the orbitals or slight distortion can give a site a gradient or an asymmetry that the structure's symmetry forbids. Where it makes a site's atoms differ, the largest is given.", "The remaining notes are on the crystal's structure and ground state.", "The ground state's two gaps alone don't show whether spin–orbit coupling has inverted the bands.", "The magnetic orders were compared without spin–orbit coupling, which is strong on Pt, and can change which is lowest.", "r²SCAN can choose the wrong magnetic order, or give one to a crystal that really has none."], "caution": "The crystal's structure or ground state is in some doubt; see the notes after the results.", "values": {"sites": {"Ag": {"Vzz_1e21_V_per_m2": -2.06, "asymmetry": 0.0, "Vzz_axis": "along c"}, "Pt": {"Vzz_1e21_V_per_m2": null}, "F": {"Vzz_1e21_V_per_m2": 16.9, "asymmetry": 0.13}}}, "structure": {"cell": {"a": 5.513, "c": 11.116}, "sites": [["Ag", "4a", 0, 0, 0.25], ["Pt", "4d", 0, 0.5, 0], ["F", "16l", 0.1873, 0.6873, 0.1174]], "relaxed_in": "r²SCAN", "starting_structure": "a calculated one from the Open Quantum Materials Database"}, "ground_state": {"method": "r²SCAN", "program": "dft", "energy_above_hull_meV_per_atom": 89, "magnetic_order": "antiferromagnetic"}, "notes_on_the_results": {"notes": ["In 10²¹ V/m², Vzz comes out as −11.9 (asymmetry 0.29) at Pt. That isn't given as a value, since it's what is left of large parts that cancel, on which our codes have disagreed.", "By Löwdin's projections, Ag's d orbitals hold 9.91 electrons, and dxy + dx²−y² − (dxz + dyz)/2 − dz² is −0.02, with z along the axis of Vzz. These counts move charge from anions to cations, so they compare only between sites with like neighbours, and to about 0.03 electron. A positive imbalance makes Vzz more positive, but uneven p orbitals, which aren't counted, often outweigh it.", "The remaining notes are on the crystal's structure and ground state.", "Without a U, the gap in r²SCAN of a compound with moments on an open d shell can be several times too narrow."]}, "run_times": {"this_property": ["r²SCAN single point with electric field gradients (24 atoms, 300 k-points, spin-polarised): 45 s on 16 vCPUs (AMD EPYC).", "r²SCAN single point (24 atoms, 300 k-points, spin-polarised): 60 s on 16 vCPUs (AMD EPYC).", "Together these used 28 vCPU-minutes."]}}